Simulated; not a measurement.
{"formula": "In4AsP3", "space_group": "P-43m", "property": "point defect", "of": {"defect": "In vacancy"}, "method": {"name": "r²SCAN+rVV10 supercell at one k-point, searched from several starting structures in PBEsol, corrected for its size, and set against HSE06's band edges, with the energies of the states that are stable or nearly so from a larger supercell of 96 atoms", "program": "VASP 6.6.1, with our DFT code for the band edges and the permittivity, and pydefect 0.10.1 for the correction", "known_error": "This sort of defect wasn't checked systematically, but donors' levels deeper than 0.1 eV were 0.4 eV from measured ones on average, and anion vacancies' 0.6 eV; formation energies were 0.5 eV off for Schottky and Frenkel pairs, nearly all in halides, and a like calculation of neutral oxygen vacancies was 0.8 eV off; those tests had no larger supercell."}, "notes": ["Charges from +3 to −3 were calculated, in a supercell of 48 atoms whose images lie 10.3 Å apart. There, at one mean-value k-point, away from Γ, VASP relaxed 25 defect structures with PBEsol, and then, with r²SCAN+rVV10, the best at each charge that the defect held. A relaxation stops, often at its first step in the second functional, once it is predicted to gain under 4 meV more in the first or 8 meV in the second, and that gain is counted. One that runs out of steps may have up to 50 meV left. The size correction (after Kumagai and Oba) uses a static permittivity of 13.1."], "caution": "Some of these results are doubtful; see the notes after them.", "structure": {"cell": {"a": 5.934}, "sites": [["In", "4e", 0.2539, 0.2539, 0.2539], ["As", "1a", 0, 0, 0], ["P", "3c", 0, 0.5, 0.5]], "relaxed_in": "r²SCAN+rVV10", "starting_structure": "an ordered model of a disordered alloy, made by putting other elements into a structure from the Materials Project or the Crystallography Open Database and relaxing it with the learned potential PET-OMat"}, "values": {"host_band_gap_eV": 1.14, "stable_charges": null, "transition_levels": [{"charges": "+3/+1", "above_valence_band_eV": 0.12, "below_conduction_band_eV": 1.02}, {"charges": "+1/-1", "above_valence_band_eV": null, "below_conduction_band_eV": null}, {"charges": "-1/-2", "above_valence_band_eV": null, "below_conduction_band_eV": null}, {"charges": "-2/-3", "above_valence_band_eV": 0.86, "below_conduction_band_eV": 0.28}], "formation_energy_with_fermi_level_at_valence_band_top_eV": {"+3": 1.85, "+2": 2.16, "+1": 2.1, "0": 3.03, "-1": null, "-2": 4.66, "-3": 5.52}, "formation_energy_with_fermi_level_in_mid_gap_eV": 2.67, "growth_for_these_energies": {"favours_the_defect": "most", "chemical_potentials_from_elements_at_0_K_eV": {"In": -0.7}, "in_equilibrium_with": ["elemental P", "solid InAs from the Materials Project"]}, "opposite_growth": {"chemical_potentials_from_elements_at_0_K_eV": {"In": 0.0}, "in_equilibrium_with": ["elemental In"], "adds_to_formation_energy_eV": 0.71}, "unpaired_electrons": {"+3": 0, "+1": 0, "-1": 0, "-2": 1, "-3": 0}, "capture_of_a_carrier": {"charge_before": 3, "captures": "electron", "zero_phonon_line_eV": 0.83, "relaxation_energy_eV": 0.32, "mean_phonon_energy_meV": 12, "huang_rhys_factor": 25.9, "classical_barrier_to_nonradiative_capture_eV": 0.21, "emission_peak_if_radiative_eV": 0.51, "emission_width_at_300_K_eV": 0.3}}, "ground_state": {"method": "r²SCAN+rVV10", "program": "our DFT code", "energy_above_hull_meV_per_atom": 4, "magnetic_order": "none"}, "notes_on_the_results": {"notes": ["Aligned by the mean electrostatic potential, HSE06's valence-band top lies 0.21 eV below r²SCAN+rVV10's, and its conduction-band bottom 0.13 eV above r²SCAN+rVV10's, whose gap is 0.81 eV with the supercell's settings. Unless it is said below, a deep level stays put while those edges move, so its depth changes by that edge's shift.", "With r²SCAN+rVV10, VASP also relaxed the states that are stable or nearly so in a larger supercell, of 96 atoms whose images lie 14.5 Å apart, and corrected them likewise. That changed their energies by −0.01 eV at +3, −0.14 eV at +2, −0.22 eV at +1, −0.16 eV at 0, +0.21 eV at −1, −0.21 eV at −2 and −0.14 eV at −3. The results include those changes, while the structures, the relaxation that follows a capture and any other state's energy are the first cell's. Counting from the valence-band top, the first cell alone gave (+3/+1) at 0.23 eV; (+1/−3) at 0.84 eV. Not all of that is settled. A still larger cell might move (+3/+1) and the formation energy by up to as much again, either way.", "The level (+3/+1) takes more than one electron at once (negative U), and there the charge +2 lies 0.19 eV higher.", "At a charge of −2, with one unpaired electron and 37% of the atoms' spin on one As, its 3 nearest P (at first 2.56 Å away) move about 0.25 Å inwards, and its nearest As (at first 2.61 Å away) moves about 0.4 Å inwards. At a charge of +1, one As atom nearby moves 2.5 Å, into the empty site, and then has 3 P at 2.41 Å. At a charge of −3, its 3 nearest P (at first 2.56 Å away) move about 0.3 Å inwards, and its nearest As (at first 2.61 Å away) moves about 0.45 Å inwards. At a charge of +3, one As atom nearby moves 2.5 Å, into the empty site, and then has 3 P at 2.40 Å.", "At a charge of −1 it or the atoms near it can rearrange, but the best such structure that was found misses being stable by 0.61 eV where it comes nearest: one As atom nearby moves 2.4 Å, into the empty site, and then has 3 P at 2.40 to 2.47 Å.", "These energies put the crystal 4 meV per atom above its competing phases of other formulas, which is within the functional's error, so it is taken as level with them, which narrows the chemical potentials' range or fixes them.", "At a charge of +3 the defect can capture an electron from the conduction-band bottom, which frees 0.83 eV. The atoms then move, by 8.1 amu^½ Å in mass-weighted distance, and give 0.32 eV to phonons, so the emission peaks at 0.51 eV. By the forces that set off that motion, the phonons' mean energy is 12 meV, and so the Huang–Rhys factor is 26. That makes the band 0.15 eV wide at half its height in the cold, and 0.30 eV at 300 K. The two states' parabolas cross 0.21 eV up, which is the classical barrier to capture without light. Any error in HSE06's gap passes into these energies. This capture is at the level (+3/+2), 0.31 eV above the valence-band top and 0.83 eV below the conduction-band bottom. That isn't among the levels above, since the state at a charge of +2 misses being stable by 0.19 eV where it comes nearest. In that state, with one unpaired electron and 40% of the atoms' spin on two In, one As atom nearby moves 2.5 Å, into the empty site, and then has 3 P at 2.41 Å. Stiff modes rule the phonons' mean energy, so the Huang–Rhys factor is a lower bound. In our tests in GaN, this method's emission peaks were 0.15 to 0.9 eV too low.", "That near the valence-band top, and at so high a charge, (+3/+1) may not lie in the gap at all, given the error of the correction for the cell's size. That near the conduction-band bottom, and at so high a charge, (−2/−3) may not lie in the gap at all, given the error of the correction for the cell's size.", "The closed shell at a charge of −1 came out unstable beside a stable open one, from whose structure it wasn't started. So a lower form or spin of it may have been missed, and its energy and levels aren't settled.", "These numbers aren't settled, and are only for information. The charges that came out stable are +3, +1, −2 and −3. With the Fermi level at the valence-band top, the formation energy came out at 4.42 eV at a charge of −1. Counted from the valence-band top, the runs put the level (+1/−2) at 0.85 eV.", "The size correction reaches 1.9 eV in the first supercell, so the energy at a charge of −3 is less sure. The level (+3/+1) lies inside r²SCAN's own valence band, and would leave the gap if it moved with that edge to HSE06's. At a charge of +1 and +3 it has in effect become As on In's site beside a vacancy of As. No barrier to that change was calculated, so a plain vacancy may persist, with other levels. Only the nearest neighbours are listed, so longer bonds may be left out.", "The remaining notes are on the crystal's structure and ground state.", "At its size, the gap in r²SCAN+rVV10 is typically 20 to 40% too narrow, by our tests, and can be under half the real one."]}, "run_times": {"this_property": ["Our DFT code, r²SCAN single point, 2 runs (8 atoms): 5 s (54 k-points) and 9 s (256 k-points) on 4 vCPUs (AMD EPYC).", "Our DFT code, r²SCAN single point with band energies, 3 runs (8 atoms): from 7 s (108 k-points, bands at 3 k-points) to 14 s (108 k-points, bands at 51 k-points) on 4 vCPUs (AMD EPYC), summing to 28 s.", "Our DFT code, HSE06 single point (8 atoms, 5×5×5 k-mesh): 20 s on 16 vCPUs (AMD EPYC).", "Our DFT code, r²SCAN DFPT Γ-point phonons, permittivity and Born charges with their ground state (8 atoms, 108 k-points, 108-point k-mesh for the density and further k-points of its own for the field's response): 34 s on 16 vCPUs (AMD EPYC).", "pydefect, finite-size charge corrections, 36 runs: 2 to 4 s each on 4 vCPUs, summing to 89 s.", "Its runs, timed or not, include those on the perfect crystal, and any on an element, but not those behind its hull of competing phases."]}}